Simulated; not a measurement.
{"formula": "Cs2VCl4F2", "space_group": "C2/m", "property": "magnetic ground state among collinear orders", "method": {"name": "r²SCAN+U+rVV10 (U = 1 eV on V)", "program": "dft", "known_error": "On oxides and halides with a U in our tests, it told rightly whether a magnet has a net moment or is an antiferromagnet in 158 of 184, missed measured ordered moments by 0.3 μB on average, and gave an order to 10 of 11 that really have none. Its competing phases and elements may have used any of our builds. Put on one zero, their energies agreed within 0.13 meV per atom in nine of ten, but about one magnetic run in fifty ended in another state."}, "notes": ["The moments are spins alone, and a site's is that within a sphere whose radius is about 0.4 of its atom's shortest bond.", "In our tests on five chlorides and bromides, the gap in r²SCAN with a U was up to 1.5 eV too narrow. We have tested no fluoride, whose gap may be several eV too narrow.", "A U can give moments to a compound with one d electron that really has none, as it does the metal SrVO₃, and VO₂, whose ions really pair."], "caution": "Some of these results are doubtful; see the notes after them.", "structure": {"cell": {"a": 11.602, "b": 7.106, "c": 5.697, "beta": 100.36}, "sites": [["Cs", "4i", 0.3332, 0, 0.669], ["V", "2a", 0, 0, 0], ["Cl", "8j", 0.0924, 0.2352, 0.8095], ["F", "4i", 0.1213, 0, 0.2413]], "relaxed_in": "r²SCAN+U+rVV10 (U = 1 eV on V)", "starting_structure": "a calculated one from the Alexandria database"}, "values": {"magnetic_order": "antiferromagnetic", "kind_of_order_is_decided_in_this_method": false, "net_moment_μB_per_formula_unit": 0.0, "site_moments_μB": {"V": [0.75, -0.75]}, "list_of_orders": [{"order": "the ground state's order (spins opposed in none of the V–V pairs at 5.70 Å and half at 6.80 Å)", "energy_meV_per_magnetic_atom": -0.4}, {"order": "spins opposed in all of the V–V pairs at 5.70 Å and half at 6.80 Å", "energy_meV_per_magnetic_atom": -0.2}, {"order": "parallel spins", "energy_meV_per_magnetic_atom": 0}, {"order": "spins opposed in none of the V–V pairs at 5.70 Å and all at 6.80 Å", "energy_meV_per_magnetic_atom": 0.0}]}, "ground_state": {"method": "r²SCAN+U+rVV10", "program": "dft", "energy_above_hull_meV_per_atom": 2}, "notes_on_the_results": {"notes": ["By their coarse meshes of k-points, the list's energies can be several meV off.", "The lowest orders that were compared lie within 1 meV per magnetic atom of each other, so in this method the crystal would order only below about 10 K, if at all, unless other pairs of spins couple more strongly.", "The magnetic order is undecided, since the lowest states are too close to rank with confidence. One of them has a net moment of 1.0 μB per formula unit, and the values are for another. Spins are parallel out to 5.70 Å, and opposed in half of the V–V pairs at 6.80 Å and in all at 7.11 Å. The spins form alternating (110) layers, 6.0 Å apart.", "This is the lowest state found from seven collinear starts. The list's distances and energies, per V, are from rougher runs with fewer k-points, on the structure relaxed from parallel spins. With the full k-points, and relaxed only where that promised a gain, this state lies 0.4 meV per V below parallel spins. Relaxing this order promised next to no gain, so its structure is the one to which the parallel start relaxed. The gap depends on the order: in r²SCAN+U+rVV10 and on the same k-points, another state, with a net moment of 1.0 μB per formula unit, has a gap that is 0.06 eV narrower. The list leaves out further states, from +0.1 up.", "The electrons with a U may settle in several states, and this is the lowest that a search found in this cell."]}}